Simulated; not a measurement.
{"fragment": "cyclo[C(CH2CH3)(SiI3)CHCHCHCH]", "formula": "SiC7H9I3", "face": "NiSi(010)", "about": "Part of a network of reactions for the thermal atomic layer deposition of NiSi on itself. The slab was cut from the crystal at rev-vdW-DF2's lattice (a = 5.156, b = 3.364, c = 5.600 Å), and is 6.7 Å thick, with its lowest 40% of atoms held and Ni and Si outermost. In rev-vdW-DF2 its surface energy is 16% above that of the lowest face that was tried, (111), at chemical potentials midway between those of the film's equilibria with its two neighbouring solids. In rev-vdW-DF2's tests of this slab with Cl, CO and an adatom, a finer k-mesh than the energies' moved an energy of adsorption by up to 0.01 eV (0.9%), a wider cell (where the site was the same) by 0.05 eV (3.9%), and more held layers by 0.03 eV (2.3%), where the percentages are of those energies' mean size. Large adsorbates in the wide cell also shift the top atoms sideways, by up to 0.5 Å, which those tests don't cover. ", "method": "Plane-wave PAW DFT. rev-vdW-DF2 made the structures and vibrations, from starts that learned potentials proposed, and r²SCAN+rVV10, optB88-vdW and RPBE are single points on those structures. optB88-vdW is close kin to rev-vdW-DF2, so their agreement shows little, and RPBE has no dispersion, so it binds large fragments too weakly. A star marks what is adsorbed. Each fragment is alone in its cell on a clean face, where a film that grows is crowded and rough. Energies are electronic, with no zero-point energy unless they say so. The slab is Ni60Si60, with its lowest 48 atoms held, in a cell of 1.73 nm² by 27.5 Å, with a dipole correction. Its k-mesh is 2×2 shifted for structures and 3×3 shifted for energies, which are extrapolated from a Gaussian smearing of 0.2 eV. Each energy had a search for lower electronic states. rev-vdW-DF2's also tested for a magnet, and the other methods have spin only where it found one. Free molecules and solids were relaxed in rev-vdW-DF2 too, in cells and meshes of their own, and each method has one cutoff for them and the slab. Atoms count as bonded within 1.22 times the sum of their covalent radii plus 0.1 Å, and hollows of different stacking aren't told apart. Wavenumbers are with the slab held still, so by the reduced mass the stretch of a bond to one of its atoms is too low, by up to about half where that atom is much the lighter.", "search": "The learned potential PET-MAD relaxed 112 starts, which were made by bringing the free molecule down onto the face, so a form that lies behind a barrier isn't among them. It then tried 96 changes to the lowest. Another learned potential relaxed 144 more starts. DFT relaxed 4 of the proposed structures.", "known_errors": ["Against 9 binding energies of H, O and small molecules on Ru, Rh and Ir, derived from measurements, the mean absolute error was 0.33 eV (29% of the mean size) in rev-vdW-DF2, 0.49 (43%) in r²SCAN+rVV10, 0.33 (29%) in optB88-vdW and 0.29 (25%) in RPBE. In rev-vdW-DF2, all of them were too strong. RPBE's error is mostly that of NH₃ and two alkanes, which it binds too weakly or not at all. In rev-vdW-DF2, 7 differences between them of over 0.2 eV (0.61 on average) were 25% off, and 100% had the right sign. So rev-vdW-DF2 missed our pass mark (0.2 eV and 25%, with differences under 50% off and 85% right in sign). Trends between faces are barely tested. No measured case had a halogen, a precursor or a large ligand, or was on Mo or a compound.", "A random 75 early fragments were searched again, about three times as hard and from another seed. In rev-vdW-DF2 that found a state over 0.1 eV lower (3% of a mean formation energy) in 6 of them, by at most 0.8 eV. The larger ones among them had had about 50 to 65 starts on PET-MAD, where later ones have 112."], "first_starts_that_became_something_else_on_PET-MAD": {"cyclo[C(CH2CH3)(SiI2)CHCHCHCH]* + I*": 1}, "adsorption_energy_eV": {"reaction": "cyclo[C(CH2CH3)(SiI3)CHCHCHCH](g) → cyclo[C(CH2CH3)(SiI3)CHCHCHCH]*", "rev-vdW-DF2": -2.17, "r²SCAN+rVV10": -2.53, "optB88-vdW": -2.17, "RPBE": -0.37, "range": "2.16 eV, 119% of their mean size (0.36 eV without RPBE)", "signs": "agree"}, "formation_energy_eV": {"reaction": "7 CH4(g) + SiH4(g) + 3 HI(g) → cyclo[C(CH2CH3)(SiI3)CHCHCHCH]* + 13 H2(g)", "rev-vdW-DF2": 2.83, "r²SCAN+rVV10": 3.34, "optB88-vdW": 2.73, "RPBE": 6.19, "range": "3.46 eV, 92% of their mean size (0.61 eV without RPBE)", "signs": "agree"}, "desorption": {"about": "Whole, by detailed balance with an ideal gas, assuming that every collision sticks with no barrier, on 15 sites a nm². It may react sooner. The adsorbate's atoms vibrate harmonically on a rigid slab, with imaginary modes and those under 50 cm⁻¹ raised to that, which understates the entropy of what is loosely bound.", "°C": [200, 300, 400], "rev-vdW-DF2_zero_point_change_on_adsorbing_eV": 0.0, "free_energy_of_adsorption_at_10_Pa_eV": {"rev-vdW-DF2": [-0.52, -0.18, 0.16], "r²SCAN+rVV10": [-0.88, -0.54, -0.2], "optB88-vdW": [-0.52, -0.17, 0.17]}, "log10_rate_constant_per_s": {"rev-vdW-DF2": [-2.0, 1.9, 4.7], "r²SCAN+rVV10": [-5.8, -1.2, 2.0], "optB88-vdW": [-1.9, 2.0, 4.7], "range": [3.9, 3.2, 2.7]}, "unbound_at_this_structure_or_too_weakly_bound_for_a_rate_in": ["RPBE"]}, "in_rev-vdW-DF2": {"bonded": "C to 1 Si (×2); C to 1 Ni (×2)", "bonds_to_the_slab_Å": {"C13–Si(s)": [1.96], "C15–Si(s)": [1.93], "C17–Ni(s)": [2.15], "C19–Ni(s)": [2.23]}, "own_bonds_Å": {"C1–C5": 1.53, "C5–C8": 1.54, "C8–Si9": 2.0, "Si9–I10": 2.48, "Si9–I11": 2.48, "Si9–I12": 2.48, "C8–C13": 1.55, "C13–C15": 1.55, "C15–C17": 1.52, "C8–C19": 1.51, "C17–C19": 1.4}, "bader_charge_e": -1.29, "bader_charges_e": {"C1": 0.02, "C5": 0.02, "C8": -0.52, "Si9": 1.77, "I10": -0.43, "I11": -0.43, "I12": -0.43, "C13": -0.57, "C15": -0.62, "C17": -0.11, "C19": -0.11}, "work_function_eV": {"clean": 5.02, "with_it": 4.9}, "d_band_centre_of_the_bonded_atoms_when_clean_eV": -1.77, "largest_move_of_a_slab_atom_Å": 0.34, "wavenumbers_cm-1": "8 16 21 49 52 56 69 85 92 121 153 185 196 219 246 275 300 348 374 390 412 439 506 563 644 697 748 755 785 810 880 895 937 954 979 1027 1060 1074 1090 1101 1123 1159 1187 1249 1289 1312 1360 1407 1410 1436 1444 2816 2850 2924 2932 2994 3005 3018 3060 3089", "poses_and_their_eV_above_it_on_the_structures_mesh": [["C to 1 Si (×2); C to 1 Ni (×2)", 0.0], ["C to 1 Ni (×2); C to 1 Si (×2)", 0.0], ["I to 1 Ni; C to 1 Si (×2)", 0.21], ["I to 1 Ni; C to 1 Si (×2)", 0.23]], "structure_Å": "C1 0.00 0.00 3.26; H2 -0.76 0.01 2.47; H3 0.39 1.03 3.36; H4 -0.50 -0.26 4.21; C5 1.13 -0.96 2.91; H6 1.97 -0.85 3.63; H7 1.56 -0.66 1.93; C8 0.72 -2.44 2.80; Si9 1.04 -3.25 4.59; I10 3.36 -4.11 4.68; I11 0.84 -1.66 6.48; I12 -0.52 -5.10 5.18; C13 1.50 -3.28 1.75; H14 2.57 -3.42 1.97; C15 0.68 -4.59 1.65; H16 0.91 -5.26 2.51; C17 -0.72 -4.04 1.80; H18 -1.59 -4.70 1.87; C19 -0.69 -2.78 2.39; H20 -1.57 -2.31 2.85; Si(s) 1.15 -2.44 0.02; Si(s) 0.99 -5.67 0.08; Ni(s) -1.15 -2.64 0.22"}, "run_times": ["a search for a fragment's poses with the learned potential PET-MAD (140 atoms): 1,689 s on 16 vCPUs (Intel Xeon).", "relaxations with a learned potential, and not DFT (140 atoms): 40 s on one shared H100.", "rev-vdW-DF2 relaxation of a slab, 5 runs (120 to 140 atoms): 128 to 1,255 s each on 16 vCPUs (AMD EPYC, Intel Xeon).", "rev-vdW-DF2 single point on a slab, with a search for lower electronic states, 2 runs (120 atoms): 47 to 2,034 s each on 16 vCPUs (AMD EPYC, Intel Xeon).", "r²SCAN+rVV10 single point on a slab, with a search for lower electronic states, 2 runs (120 to 140 atoms): 448 to 1,125 s each on 16 vCPUs (AMD EPYC, Intel Xeon).", "optB88-vdW single point on a slab, with a search for lower electronic states, 2 runs (120 to 140 atoms): 124 to 182 s each on 16 vCPUs (AMD EPYC, Intel Xeon).", "RPBE single point on a slab, with a search for lower electronic states, 2 runs (120 to 140 atoms): 61 to 103 s each on 16 vCPUs (AMD EPYC).", "a run of the DFT code that needed more memory (140 atoms): 2,139 s on 16 vCPUs (Intel Xeon).", "rev-vdW-DF2 single point on a slab, with a search for lower electronic states (140 atoms): 383 s on 32 vCPUs (AMD EPYC).", "rev-vdW-DF2 force constants of an adsorbate by finite differences in the DFT code, 4 runs (140 atoms): 1,337 to 2,606 s each on 16 vCPUs (AMD EPYC, Intel Xeon)."]}